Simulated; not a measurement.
{"formula": "Hg3Ni3PdO8", "space_group": "C2/m", "property": "altermagnetism and spin splitting", "method": {"name": "r²SCAN+U (U = 2.4 eV on Ni)", "program": "dft", "known_error": "Its classing of a given order agreed with a second analysis for all 137 antiferromagnets in our tests, so it is as sure as the calculated order and structure."}, "notes": ["These values belong to the calculated collinear order, which may well not be the real one, and another order would have others.", "The values leave out spin–orbit coupling.", "The remaining notes are on the crystal's structure and ground state.", "In our tests on oxides of divalent Mn or Ni, the gap in r²SCAN with a U was mostly too narrow, by up to 1.8 eV.", "r²SCAN+U can choose the wrong magnetic order, or give one to a crystal that really has none."], "structure": {"cell": {"a": 10.683, "b": 6.141, "c": 7.93, "beta": 132.67}, "sites": [["Hg", "2a", 0, 0, 0], ["Hg", "4e", 0.25, 0.25, 0], ["Ni", "2d", 0, 0.5, 0.5], ["Ni", "4f", 0.25, 0.25, 0.5], ["Pd", "2c", 0, 0, 0.5], ["O", "4i", 0.2383, 0, 0.3163], ["O", "4i", 0.2501, 0, 0.6767], ["O", "8j", 0.0128, 0.2447, 0.6788]], "relaxed_in": "r²SCAN+U (U = 2.4 eV on Ni)", "starting_structure": "a calculated one from the Alexandria database"}, "values": {"is_altermagnet": false, "largest_spin_moment_within_a_sphere_μB": 1.68}, "ground_state": {"method": "r²SCAN+U", "program": "dft", "energy_above_hull_meV_per_atom": 49, "magnetic_order": "antiferromagnetic"}, "notes_on_the_results": {"notes": ["In the calculated order, spins are opposed in all of the Ni2–Ni2 pairs at 3.07 Å and in half of the Ni1–Ni2 pairs at 3.08 Å. An element's sites are numbered as they come in the structure. The real crystal's pattern can be another.", "It isn't an altermagnet, since a translation takes one spin's atoms to the other's, which makes the two spins' bands the same at every k-point. None of the orders that were searched is one."]}}